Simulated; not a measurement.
{"formula": "ZrTaAs", "space_group": "Pnma", "property": "plasma frequency and Fermi velocity", "method": {"name": "r²SCAN", "program": "The DFT code and BoltzTraP2 26.3.1", "known_error": "In our tests on 28 metals, its plasma frequencies missed the measured ones by 13% in the median and were mostly too high, most of all in the magnets Fe and FeSn, at 1.7 and 2.6 times the measured."}, "notes": ["BoltzTraP2 interpolated the bands from 430 irreducible k-points. The sums over the Fermi surface are at 300 K, without spin–orbit coupling. The plasma frequency is Drude's, unscreened. All electrons are taken to have one mean free path λ, which isn't calculated. Correlations that make electrons heavier are left out."], "structure": {"cell": {"a": 7.041, "b": 3.631, "c": 8.513}, "sites": [["Zr", "4c", 0.0412, 0.25, 0.1677], ["Ta", "4c", 0.1351, 0.25, 0.5594], ["As", "4c", 0.2553, 0.25, 0.8569]], "relaxed_in": "r²SCAN", "starting_structure": "a calculated one from the Open Quantum Materials Database"}, "values": {"plasma_frequency_eV": 3.01, "rms_fermi_velocity_1e5_m_per_s": 3.73, "resistivity_times_mean_free_path_1e-16_ohm_m2": 22.1, "lowest_plasma_frequency_eV": 2.69, "highest_plasma_frequency_eV": 3.21, "resistivity_times_mean_free_path_along_best_axis_1e-16_ohm_m2": 19.0, "resistivity_times_mean_free_path_along_worst_axis_1e-16_ohm_m2": 27.5}, "ground_state": {"method": "r²SCAN", "program": "dft", "energy_above_hull_meV_per_atom": 0, "magnetic_order": "none"}, "notes_on_the_results": {"notes": ["The plasma frequency is 3.21 eV along a, 3.11 along c and 2.69 along b, with a root mean square of 3.01. On their own k-mesh, these sums have 0.45 states per eV and atom at the Fermi level.", "The resistivity times λ is 19.0 × 10⁻¹⁶ Ω m² along a, 21.4 along c and 27.5 along b, with a harmonic mean of 22.1."]}, "run_times": {"this_property": ["r²SCAN single point with band energies, 5 runs (12 atoms, 192 k-points): from 10 s (bands at 75 k-points) to 23 s (bands at 430 k-points) on 16 vCPUs (AMD EPYC), summing to 82 s.", "BoltzTraP2, band interpolation and Boltzmann transport, 3 runs (12 atoms, 7 bands): from 3 s (75 irreducible k-points) to 5 s (430 irreducible k-points) on 4 vCPUs (AMD EPYC), summing to 12 s.", "Together these used 23 vCPU-minutes."]}}